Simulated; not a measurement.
{"title": "CH₃F breaking its C–F bond, on bare Cu(111)", "sort": "an etchant's dissociation", "process": "chemical etching, by neutral molecules or atoms in a vacuum, with no ions, light or solvent", "equation": "the surface + CH₃F(g) → CH₃ (on 3 Cu) + F (on 3 Cu)", "notation": "A star marks an atom that is bound to the rest of the solid, a dot a dangling bond, and (g) one molecule or atom in the gas.", "surface": "bare Cu(111).", "molecules": ["CH₃F, fluoromethane"], "series": [{"series": "A molecule breaks one of its bonds on a bare surface (the surface: bare Cu(111))", "what_changes": "the etchant", "here": "CH₃F"}, {"series": "A molecule breaks one of its bonds on a bare surface (the etchant: CH₃F)", "what_changes": "the surface and its site", "here": "bare Cu(111)"}], "method": {"slab": "The slab was cut from the bulk crystal, with 4 atomic layers. The lowest 2 are held at the bulk's places. For this record DFT relaxed all but the 32 held atoms of the slab's 64 (Cu₆₄), in a periodic cell of 10.07 by 10.07 Å at 120° (0.88 nm²) that is 22.5 Å high.", "dft": "Plane-wave PAW DFT, with a cutoff of 570 eV (around which the plane waves fade out), a 4×4 mesh of k-points shifted from Γ by 0.5 and 0.5 of a step, Gaussian smearing of 0.2 eV and a dipole correction. Each gas is one molecule in a box, at the same cutoff. Structures were converged on r²SCAN+rVV10's own forces, to 0.03 eV/Å unless a doubt says otherwise, by our optimiser, in which a learned potential only chooses the next point. Each energy is then a single point with a search for lower electronic states, magnetic ones included. The values in rev-vdW-DF2 and RPBE are such single points on r²SCAN+rVV10's structures, and not those methods' own minima or saddles. RPBE has no dispersion term, so can put a state that dispersion binds, as it does a large adsorbed molecule, far too high.", "search": "Paths were searched with the potential PET-MAD (PET-MAD-S 1.6, learned from r²SCAN without spin), with D3(BJ) added. From 2 choices of reacting atoms it relaxed 105 poses with the bonds half made, tried to climb from 14 of them to saddles, and drove the bonds from 10 other starts, and found 22 paths, repeats included. The choices were of these sorts: with only F drawn to Cu; with F drawn to Cu and C to Cu. 5 of the lowest paths were then tried in DFT. The record gives one that runs downhill from the gas if there is one, and otherwise the lowest, preferring those without side reactions. Each saddle has a negative curvature in DFT, and was followed down on both sides. A lower path, or another reaction altogether, may exist. Any barrier between the gas and the path's start wasn't searched for in DFT. Beside those counts, a second search from 32 new starts, with another learned potential, offered DFT two further paths. The path that is given came from it. The lowest product was sought from poses of the whole gas, and then by 411 relaxations in another learned potential, with the fragments set down at random sites or as in like cases' products. DFT relaxed 4 of the forms that those searches gave. The times that are listed leave out those searches' runs on the potentials.", "zero_point_terms": "They are harmonic, from the vibrations of 6 atoms at and around the reacting bonds, with all the others held.", "warnings": "The optimiser's points go through the program's interface for dynamics, which can warn of a trajectory's energy whenever the search jumps to an unrelated structure. A real change of electronic state at a given structure shows against its single point, and is then listed as a doubt."}, "known_errors": ["This sort of step hasn't been checked against measurements. Where 17 saddles from the same search were set against experiments, mostly for small molecules on silicon and metals, r²SCAN+rVV10's energy from the gas was off by 0.38 eV on average (70% of their mean size), and too low in 16. In a related check of 14 measured bonds of H, O, Cl and I atoms to metals, r²SCAN+rVV10 overbound by a mean 12% (28% in the four with a halogen), where RPBE erred by 5%.", "In a random 44 steps with a whole barrier, a harder search from another seed moved that by a mean 0.04 eV (3%), and lowered no highest saddle by over 0.05 eV, but in two it found only a barrier 0.3 or 0.5 eV (5 or 48%) higher. Of eight with a partial or stray path, it lowered one by 1.05 eV (75% of those barriers' mean). Of 11 with no barrier, it gave a saddle in one. ", "Energies are electronic ones, extrapolated to no smearing, with no zero-point, thermal or entropy terms and no spin–orbit coupling. They hold for this slab and coverage, and the slab's size wasn't varied for this case."], "reacting_bonds": {"mechanism_searched": "One C–F bond parts. The halves were drawn towards open atoms of the surface, but are free to end anywhere, or to part further.", "site_and_mechanism": "with only F drawn to Cu", "bonds_to_break": ["F69–C65"], "pairs_that_the_search_drew_together": ["Cu49–F69"]}, "outcome": "One saddle was found on the path.", "values": [{"quantity": "barrier", "definition": "The energy of the saddle less that of the path's start.", "eV": {"r²SCAN+rVV10": 1.27, "rev-vdW-DF2": 1.33, "RPBE": 1.47}, "agreement": "The slab's 2 methods with dispersion span 0.06 eV, or 5% of r²SCAN+rVV10's value.", "zero_point_term_to_add_eV": {"r²SCAN+rVV10": -0.14}}, {"quantity": "saddle's energy from the gas", "definition": "The energy of the saddle less that of the reactants apart. It's negative where the saddle lies below the gas's level.", "eV": {"r²SCAN+rVV10": 0.99, "rev-vdW-DF2": 1.17, "RPBE": 1.68}, "agreement": "The slab's 2 methods with dispersion agree on the sign, and span 0.18 eV, or 18% of r²SCAN+rVV10's value. RPBE, without dispersion, has the same sign as r²SCAN+rVV10.", "zero_point_term_to_add_eV": {"r²SCAN+rVV10": -0.11}}, {"quantity": "reverse barrier", "definition": "The energy of the saddle less that of the path's end.", "eV": {"r²SCAN+rVV10": 1.93, "rev-vdW-DF2": 1.58, "RPBE": 1.33}, "agreement": "The slab's 2 methods with dispersion span 0.35 eV, or 18% of r²SCAN+rVV10's value.", "zero_point_term_to_add_eV": {"r²SCAN+rVV10": -0.03}}, {"quantity": "largest rise", "definition": "Each method's own largest rise from one state to a later one, between the reactants and the products, among the states that it calculated. In r²SCAN+rVV10 it's from the path's start to the saddle.", "eV": {"r²SCAN+rVV10": 1.27, "rev-vdW-DF2": 1.33, "RPBE": 1.68}, "agreement": "The slab's 2 methods with dispersion span 0.06 eV, or 5% of r²SCAN+rVV10's value.", "zero_point_term_to_add_eV": {"r²SCAN+rVV10": -0.14}}, {"quantity": "adsorption energy", "definition": "The energy of the path's start less that of the reactants apart. It's negative where the gas binds, before it reacts. Only places near the reacting sites were searched.", "eV": {"r²SCAN+rVV10": -0.28, "rev-vdW-DF2": -0.16, "RPBE": 0.21}, "agreement": "The slab's 2 methods with dispersion agree on the sign, and span 0.12 eV, or 43% of r²SCAN+rVV10's value. RPBE, without dispersion, has the opposite sign to r²SCAN+rVV10.", "zero_point_term_to_add_eV": {"r²SCAN+rVV10": 0.03}}, {"quantity": "reaction energy", "definition": "The energy of the path's end less that of the reactants apart. It's negative where the step releases energy. The product is the minimum in which this path ends, and may not be the lowest.", "eV": {"r²SCAN+rVV10": -0.93, "rev-vdW-DF2": -0.41, "RPBE": 0.35}, "agreement": "The slab's 2 methods with dispersion agree on the sign, and span 0.52 eV, or 56% of r²SCAN+rVV10's value. RPBE, without dispersion, has the opposite sign to r²SCAN+rVV10.", "zero_point_term_to_add_eV": {"r²SCAN+rVV10": -0.08}}], "rate_constants": {"about": "log₁₀ of rates in s⁻¹ over one saddle at one site, by harmonic transition-state theory. Each takes its method's energies, and r²SCAN+rVV10's quantum vibrations of the atoms that the zero-point terms cover, with those under 50 cm⁻¹ raised to that. The spread is that of the methods with dispersion. It isn't the whole error, since tunnelling, other paths, anharmonic motion and the other atoms' entropy are left out. None is given where a barrier is too low for the theory, or from a molecule that the method binds by under 3kT. They haven't been checked against measurements, and aren't rates of growth or etching.", "tables": [{"of": "From the gas over the saddle. It's for a free site and an ideal gas at 1 Torr, and holds while adsorbed molecules mostly desorb again. None is given where they would mostly fill the site.", "rates": [{"celsius": 25, "log10_per_second": {"r²SCAN+rVV10": -12.2, "rev-vdW-DF2": -15.3, "RPBE": -23.7}, "spread_in_decades": 3.1}, {"celsius": 250, "log10_per_second": {"r²SCAN+rVV10": -5.2, "rev-vdW-DF2": -7.0, "RPBE": -11.8}, "spread_in_decades": 1.8}, {"celsius": 600, "log10_per_second": {"r²SCAN+rVV10": -1.2, "rev-vdW-DF2": -2.2, "RPBE": -5.1}, "spread_in_decades": 1.0}]}, {"of": "From the path's start over the saddle. The molecule can desorb instead, so this doesn't rank gases by how readily they react.", "rates": [{"celsius": 25, "log10_per_second": {"r²SCAN+rVV10": -6.5, "rev-vdW-DF2": -7.5, "RPBE": null}, "spread_in_decades": 1.0}, {"celsius": 250, "log10_per_second": {"r²SCAN+rVV10": 2.1, "rev-vdW-DF2": null, "RPBE": null}}, {"celsius": 600, "log10_per_second": {"r²SCAN+rVV10": 6.7, "rev-vdW-DF2": null, "RPBE": null}}]}, {"of": "Backwards from the path's end over the saddle.", "rates": [{"celsius": 25, "log10_per_second": {"r²SCAN+rVV10": -18.1, "rev-vdW-DF2": -12.3, "RPBE": -8.0}, "spread_in_decades": 5.8}, {"celsius": 250, "log10_per_second": {"r²SCAN+rVV10": -4.0, "rev-vdW-DF2": -0.6, "RPBE": 1.8}, "spread_in_decades": 3.4}, {"celsius": 600, "log10_per_second": {"r²SCAN+rVV10": 3.6, "rev-vdW-DF2": 5.6, "RPBE": 7.0}, "spread_in_decades": 2.0}]}]}, "notes": ["A separate search over sites and conformers found no product of this equation alone that lies more than 0.05 eV below this path's."], "states": {"about": "All of these are r²SCAN+rVV10's, unless a key names another method. An atom's number is its place in the cell, and a bonded neighbour is any atom within about 1.3 times the sum of the covalent radii, which at a saddle can be a mere contact. Energies count from the surface before the step, with any arriving gas far away. An imaginary wavenumber is from DFT's curvature along a direction that the optimiser's model gave, so its size is a lower limit. Stiff vibrations are the harmonic ones above 1300 cm⁻¹, of the atoms around the reacting bonds alone. Atoms' moments are Hirshfeld's. Where a molecule has no bound empty level, its LUMO is a state of its box. A d band's centre is taken from 10 eV below the Fermi level to 5 eV above. The dipole is the whole cell's, and is positive where its positive end is on top.", "in_order": [{"state": "the surface before the step", "is": "a minimum", "bonded_neighbours_Å": {"Cu49": "9 Cu at 2.50 to 2.52"}, "bader_charges_e": {"Cu49": -0.03}, "work_function_eV": 4.93, "d_band_centres_from_the_fermi_level_eV": {"Cu49": -2.64}, "dipole_e_Å": 0.0}, {"state": "the arriving gas", "is": "a molecule of CH₃F", "lengths_Å": {"F69–C65": 1.39}, "stiff_vibrations_per_cm": [1481, 1491, 1491, 3025, 3110, 3112], "bonded_neighbours_Å": {"C65": "H67 1.09, H68 1.09, H66 1.09, F69 1.39", "F69": "C65 1.39"}, "bader_charges_e": {"C65": 0.62, "F69": -0.67}, "homo_lumo_gap_eV": {"r²SCAN+rVV10": 8.36}}, {"state": "the path's start", "is": "a minimum", "energy_eV": -0.28, "lengths_Å": {"F69–C65": 1.4, "Cu49–F69": 2.46}, "stiff_vibrations_per_cm": [1467, 1477, 1479, 3028, 3107, 3132], "bonded_neighbours_Å": {"Cu49": "9 Cu at 2.52 to 2.53", "C65": "H67 1.09, H66 1.09, H68 1.09, F69 1.40", "F69": "C65 1.40"}, "bader_charges_e": {"Cu49": 0.09, "C65": 0.56, "F69": -0.69, "sum over the atoms from the gas": -0.04}, "work_function_eV": 4.31, "dipole_e_Å": 0.31}, {"state": "the saddle", "is": "a saddle", "energy_eV": 0.99, "lengths_Å": {"F69–C65": 1.99, "Cu49–F69": 2.17}, "imaginary_wavenumber_per_cm": 499, "stiff_vibrations_per_cm": [1411, 1413, 3124, 3297, 3307], "bonded_neighbours_Å": {"Cu49": "F69 2.17, 9 Cu at 2.47 to 2.61", "C65": "H67 1.08, H66 1.08, H68 1.08", "F69": "Cu54 2.16, Cu50 2.16, Cu49 2.17"}, "bader_charges_e": {"Cu49": 0.13, "C65": 0.07, "F69": -0.68, "sum over the atoms from the gas": -0.4}, "moments_muB": {"cell": 0.48, "Cu49": 0.0, "C65": 0.41, "F69": 0.01}, "work_function_eV": 4.31, "dipole_e_Å": 0.31, "other_bonds_since_the_reactants": "Cu50–F69 and Cu54–F69 formed"}, {"state": "the path's end", "is": "a minimum", "energy_eV": -0.93, "lengths_Å": {"F69–C65": 3.19, "Cu49–F69": 2.19}, "stiff_vibrations_per_cm": [1395, 1412, 2931, 2982, 3046], "bonded_neighbours_Å": {"Cu49": "F69 2.19, C65 2.24, 9 Cu at 2.45 to 2.64", "C65": "H67 1.10, H68 1.10, H66 1.10, Cu52 2.19, Cu64 2.19, Cu49 2.24", "F69": "Cu50 2.03, Cu54 2.03, Cu49 2.19"}, "bader_charges_e": {"Cu49": 0.28, "C65": -0.42, "F69": -0.73, "sum over the atoms from the gas": -1.04}, "work_function_eV": 4.74, "dipole_e_Å": 0.1, "other_bonds_since_the_reactants": "Cu49–C65, Cu50–F69, Cu52–C65, Cu54–F69 and Cu64–C65 formed"}]}, "structures": {"about": "Positions in Å of the reacting groups and the atoms that hold them, with the vacuum along +z. The minima and saddles are r²SCAN+rVV10's. The slab is periodic in its plane, so two bonded atoms may be printed a cell apart.", "the path's start": "Cu49 -0.01 5.82 12.17; Cu50 -1.27 8.01 12.13; Cu52 1.26 3.63 12.12; Cu54 1.25 8.01 12.13; Cu64 -1.27 3.63 12.12; C65 0.01 4.67 15.36; H66 -0.87 4.08 15.10; H67 0.03 4.91 16.41; H68 0.92 4.13 15.06; F69 -0.04 5.87 14.64", "the saddle": "Cu49 -0.01 5.77 12.15; Cu50 -1.31 8.03 12.15; Cu52 1.26 3.63 12.13; Cu54 1.30 8.03 12.16; Cu64 -1.27 3.63 12.13; C65 0.03 6.55 15.56; H66 -0.88 5.99 15.48; H67 0.01 7.52 16.02; H68 0.98 6.03 15.46; F69 -0.01 7.27 13.71", "the path's end": "Cu49 -0.01 5.74 12.20; Cu50 -1.33 8.03 12.18; Cu52 1.24 3.63 12.20; Cu54 1.32 8.03 12.18; Cu64 -1.26 3.63 12.20; C65 0.00 4.26 13.88; H66 -0.88 3.73 14.29; H67 0.00 5.26 14.34; H68 0.87 3.73 14.29; F69 -0.01 7.44 13.59"}, "run_times": ["search for the step's paths with the learned potential PET-MAD and D3(BJ) (69 atoms): 1,526 s on 16 vCPUs (AMD EPYC).", "starts for a second search with the learned potential PET-MAD and D3(BJ) (69 atoms): 211 s on 8 vCPUs (AMD EPYC).", "searches for saddles and their ends with a learned potential, and not DFT (69 atoms): 63 s on one shared H100.", "single points on a second search's paths with the learned potential PET-MAD and D3(BJ) (69 atoms): 43 s on 4 vCPUs (AMD EPYC).", "r²SCAN+rVV10 relaxation, with the learned potential PET-MAD choosing the steps, 6 runs (64 to 69 atoms): 133 to 224 s each on 16 vCPUs (AMD EPYC, AMD EPYC 9755, Intel Xeon 6975P-C).", "r²SCAN+rVV10 single point, with a search for lower electronic states, 9 runs (64 to 69 atoms): 641 to 1,485 s each on 16 vCPUs (AMD EPYC, AMD EPYC 9755, Intel Xeon, Intel Xeon 6975P-C, Intel Xeon Platinum 8488C).", "r²SCAN+rVV10 relaxation of a molecule in the DFT code, with the learned potential PET-MAD choosing the steps (5 atoms): 12 s on 8 vCPUs (AMD EPYC).", "r²SCAN+rVV10 single point of a molecule in the DFT code, with a search for lower electronic states (5 atoms): 22 s on 8 vCPUs (AMD EPYC).", "r²SCAN+rVV10 search for saddles and their ends in the DFT code, with the learned potential PET-MAD choosing the steps (69 atoms): 4,976 s on 16 vCPUs (AMD EPYC).", "r²SCAN+rVV10 search for saddles and their ends in the DFT code, with the learned potential PET-MAD choosing the steps (69 atoms): 5,951 s on 32 vCPUs (AMD EPYC).", "r²SCAN+rVV10 single point, with a search for lower electronic states, 3 runs (69 atoms): 410 to 491 s each on 32 vCPUs (AMD EPYC).", "rev-vdW-DF2 single point of a molecule in the DFT code, with a search for lower electronic states (5 atoms): 15 s on 8 vCPUs (AMD EPYC).", "RPBE single point of a molecule in the DFT code, with a search for lower electronic states (5 atoms): 9 s on 8 vCPUs (AMD EPYC).", "rev-vdW-DF2 single point, with a search for lower electronic states (64 atoms): 297 s on 16 vCPUs (AMD EPYC).", "RPBE single point, with a search for lower electronic states (64 atoms): 303 s on 16 vCPUs (AMD EPYC).", "rev-vdW-DF2 single points on 3 structures in the DFT code, with a search for lower electronic states (69 atoms): 763 s on 32 vCPUs (AMD EPYC).", "RPBE single points on 3 structures in the DFT code, with a search for lower electronic states (69 atoms): 708 s on 32 vCPUs (AMD EPYC).", "r²SCAN+rVV10 force constants by finite differences in the DFT code, 3 runs (64 to 69 atoms): 198 to 1,827 s each on 16 vCPUs (AMD EPYC).", "r²SCAN+rVV10 force constants by finite differences in the DFT code (5 atoms): 70 s on 8 vCPUs (AMD EPYC).", "r²SCAN+rVV10 force constants by finite differences in the DFT code (69 atoms): 1,959 s on 32 vCPUs (AMD EPYC)."]}